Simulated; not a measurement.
{"formula": "ReI3", "space_group": "P2_1/m", "property": "point defect", "of": {"defect": "O on I's site", "site": ["I", "2e", 0.4613, 0.25, 0.5634]}, "method": {"name": "HSE06 supercell at one k-point, with the atoms held where r²SCAN+rVV10 left them after a search in PBEsol, and corrected for its size", "program": "VASP 6.6.1, with our DFT code for the band gap and the permittivities, and pydefect 0.10.1 for the correction"}, "notes": ["Only the nearest neighbours are listed, so longer bonds may be left out."], "caution": "Some of these results are doubtful; see the notes after them.", "values": {"host_band_gap_eV": 1.33, "transition_levels": [{"charges": "0/-1", "above_valence_band_eV": 0.88, "below_conduction_band_eV": 0.46}]}, "structure": {"cell": {"a": 8.826, "b": 11.366, "c": 9.31, "beta": 109.68}, "sites": [["Re", "2e", 0.1743, 0.25, 0.364], ["Re", "4f", 0.1697, 0.1411, 0.1385], ["I", "2e", 0.1546, 0.25, 0.8694], ["I", "2e", 0.4613, 0.25, 0.5634], ["I", "2e", 0.8909, 0.25, 0.3932], ["I", "4f", 0.1535, 0.5907, 0.9832], ["I", "4f", 0.1719, 0.0082, 0.3868], ["I", "4f", 0.4758, 0.0899, 0.1947]], "relaxed_in": "r²SCAN+rVV10", "starting_structure": "a calculated one from the Materials Project"}, "ground_state": {"method": "r²SCAN+rVV10", "program": "our DFT code", "energy_above_hull_meV_per_atom": 0, "magnetic_order": "none"}, "notes_on_the_results": {"notes": ["Charges from +1 to −1 were calculated, in a supercell of 48 atoms whose images lie 10.5 Å apart. There, at one mean-value k-point, away from Γ, VASP relaxed ten defect structures with PBEsol, and then, with r²SCAN+rVV10, the best at each charge that the defect held. A relaxation stops, often at its first step in the second functional, once it is predicted to gain under 4 meV more in the first or 8 meV in the second, and that gain is counted. One that runs out of steps may have up to 50 meV left. The size correction (after Kumagai and Oba) uses a static permittivity of 6.1 to 7.9 by axis. Of three sites it is on the one that is lowest at a charge of −1, by 0.59 and 0.80 eV in PBEsol. Its other charges were started only there, and on another site its levels may differ. Of the six sites that I has, only three were calculated.", "VASP then ran HSE06 on three of the defect's structures and on the perfect cell, with the atoms held. Those are the states that were stable in r²SCAN or might become so, and the hybrid hasn't tested any other charge. The valence-band top is the perfect cell's highest level, moved by r²SCAN's step from its k-point to the true top, and the gap of 1.3 eV is HSE06's by our DFT code. These values leave out spin–orbit coupling, which narrows the ground state's gap by 0.05 eV.", "As the Fermi level rises through the gap, the defect's charge goes from 0 to −1. (0/−1) lies 0.88 eV above the valence-band top and 0.46 eV below the conduction-band bottom. No positive state was found to be stable in the gap (though the crossing (+1/0) lies only 0.07 eV inside the valence band).", "Counting from the valence-band top, the study from r²SCAN+rVV10's energies, in the same gap, has (+1/0) at 0.24 eV; (0/−1) at 0.96 eV.", "At a charge of −1, it has 1 Re at 1.74 Å, where I had 1 Re at 2.59 Å, and lies 0.8 Å off the site. At a charge of 0, with one unpaired electron and 58% of the atoms' spin on one Re, it has 1 Re at 1.72 Å, where I had 1 Re at 2.59 Å, and lies 0.8 Å off the site.", "At a charge of +1, HSE06 leaves a force of 1.6 eV/Å, net of any in the perfect cell, on an atom of a localised state that misses being stable by 0.07 eV, so that state might gain up to some tenths of an eV by relaxing.", "The remaining notes are on the crystal's structure and ground state.", "At its size, the gap in r²SCAN+rVV10 is typically 20 to 40% too narrow, by our tests, and can be under half the real one."], "on_the_method": {"known_error": "Only two deep acceptors' levels were checked, which were 0.06 and 0.13 eV deeper than measured."}}, "run_times": {"this_property": ["Our DFT code, r²SCAN single point (24 atoms, 12 k-points): 35 s on 4 vCPUs (AMD EPYC).", "Our DFT code, r²SCAN single point (24 atoms, 48 k-points): 25 s on 16 vCPUs (AMD EPYC).", "Our DFT code, r²SCAN single point with band energies, 3 runs (24 atoms): from 20 s (24 k-points, bands at 4 k-points) to 80 s (36 k-points, bands at 71 k-points) on 16 vCPUs (AMD EPYC), summing to 2.1 min.", "Our DFT code, HSE06 single point with band energies (24 atoms, 8 k-points, bands at 3 k-points): 5.8 min on 32 vCPUs (AMD EPYC).", "Our DFT code, HSE06 single point (24 atoms, 8 k-points): 5.7 min on 32 vCPUs (AMD EPYC).", "Our DFT code, r²SCAN DFPT Γ-point phonons, permittivity and Born charges with their ground state (24 atoms, 36 k-points, further k-points of its own for the field's response): 5.8 min on 16 vCPUs (AMD EPYC).", "pydefect, finite-size charge corrections, 12 runs: 2 to 4 s each on 4 vCPUs, summing to 32 s.", "Its runs, timed or not, include those on the perfect crystal, and the semilocal search for the defect's structures."]}}